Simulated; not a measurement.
{"formula": "Ca3PdSn5", "space_group": "P-62m", "property": "Bader charges", "method": {"name": "r²SCAN, with Bader's analysis of the density", "program": "our DFT code", "known_error": "In our tests on over 100 crystals, our DFT code's and VASP's mean charges of an element differed by 0.01 e in the median, and by about 0.3 e at most, in perchlorates, where our DFT code's match a calculation with all the electrons."}, "notes": ["Sites are numbered by element in the order of the structure's list, and are given only where an element's atoms differ by 0.05 e or more.", "A Bader charge is not an oxidation state: in a salt it's usually smaller, and in an alloy it also counts how the atoms share the space.", "Our own script averages the atoms' charges, and gives any maximum of the density on a bond between two like atoms of a non-metal or metalloid to those atoms.", "Electrons between the atoms, as in an electride, count as an atom's unless the density has a maximum there.", "The values leave out spin–orbit coupling."], "values": {"mean_charges_e": {"Ca": 1.38, "Pd": -0.91, "Sn": -0.64}, "charges_of_unlike_sites_e": {"Sn1": -1.16, "Sn2": -0.3}, "mean_basin_volumes_Å3": {"Ca": 15.0, "Pd": 24.0, "Sn": 33.2}}, "structure": {"cell": {"a": 7.755, "c": 4.51}, "sites": [["Ca", "3f", 0.3944, 0, 0], ["Pd", "1a", 0, 0, 0], ["Sn", "2d", "1/3", "2/3", 0.5], ["Sn", "3g", 0.7648, 0, 0.5]], "relaxed_in": "r²SCAN", "starting_structure": "a calculated one from the Alexandria database"}, "ground_state": {"method": "r²SCAN", "program": "our DFT code", "energy_above_hull_meV_per_atom": 25, "magnetic_order": "none"}, "run_times": {"this_property": ["Our DFT code, r²SCAN single point with Bader charges (9 atoms, 539 k-points): 31 s on 4 vCPUs (AMD EPYC)."]}}